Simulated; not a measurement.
{"formula": "Au2HfGa", "space_group": "I4/mmm", "property": "electric field gradients and quadrupole couplings", "method": {"name": "r²SCAN", "program": "dft", "known_error": "These runs use's own PAW data, which differ from the ground state's."}, "notes": ["The gradients are for atoms at rest. Vzz is the tensor's principal value of largest size. A coupling is the size of eQVzz/h, for the isotope's tabulated quadrupole moment Q (Stone, IAEA, INDC(NDS)-0833, 2021).", "Spin–orbit coupling is left out, which can move the gradients at and beside Au and Hf. In our tests it moved some heavy elements' by next to nothing, and Bi's in Bi₂Se₃ by over half."], "caution": "Some of these results are doubtful; see the notes after them.", "structure": {"cell": {"a": 4.287, "c": 7.776}, "sites": [["Au", "4d", 0, 0.5, 0.25], ["Hf", "2a", 0, 0, 0], ["Ga", "2b", 0, 0, 0.5]], "relaxed_in": "r²SCAN", "starting_structure": "a calculated one from the Alexandria database"}, "values": {"sites": {"Au": {"Vzz_1e21_V_per_m2": -0.81, "asymmetry": 0.0, "Vzz_axis": "along c", "isotope": "197Au", "quadrupole_coupling_size_MHz": 10.7, "highest_NQR_line_MHz": 5.35}, "Hf": {"Vzz_1e21_V_per_m2": 4.45, "asymmetry": 0.0, "isotope": "177Hf", "quadrupole_coupling_size_MHz": 363, "highest_NQR_line_MHz": 77.7}, "Ga": {"Vzz_1e21_V_per_m2": 8.92, "asymmetry": 0.0, "isotope": "69Ga", "quadrupole_coupling_size_MHz": 36.9, "highest_NQR_line_MHz": 18.4}}}, "ground_state": {"method": "r²SCAN", "program": "dft", "energy_above_hull_meV_per_atom": 97, "magnetic_order": "none"}, "notes_on_the_results": {"notes": ["By Löwdin's projections in the DFT code, Au's d orbitals hold 9.56 electrons, and dxy + dx²−y² − (dxz + dyz)/2 − dz² is +0.06, with z along the axis of Vzz. These counts move charge from anions to cations, so they compare only between sites with like neighbours, and to about 0.03 electron. A positive imbalance makes Vzz more positive, but uneven p orbitals, which aren't counted, often outweigh it.", "The gradient at Au is less sure than the known error says. Those of linear gold(I) were 11 to 38% too small, and those of square-planar gold(III) up to 1.9 mm/s off, most of all where the measured one is near zero.", "At Hf and Ga, a coarser mesh of k-points may change the gradient by up to a quarter, or by 0.04 × 10²¹ V/m² where it is small."]}, "run_times": {"this_property": ["r²SCAN single point with electric field gradients (4 atoms, 16,000 k-points): 89 s on 4 vCPUs (Intel Xeon).", "r²SCAN single point with electric field gradients on a coarser k-mesh as a check (4 atoms, 5,488 k-points): 37 s on 4 vCPUs (Intel Xeon).", "r²SCAN single point (4 atoms, 3,456 k-points): 40 s on 4 vCPUs (Intel Xeon).", "Together these used 11 vCPU-minutes."]}}